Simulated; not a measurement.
{"formula": "MgPd6Zn5", "space_group": "Cmmm", "property": "electric field gradients and quadrupole couplings", "method": {"name": "r²SCAN", "program": "our DFT code", "known_error": "In our tests on 74 crystals, 83 quadrupole couplings of various elements lay typically 10% from the measured ones, and within 25% four times in five, though small ones can be far off."}, "notes": ["The gradients are for atoms at rest. Vzz is the tensor's principal value of largest size. A coupling is the size of eQVzz/h, for the isotope's tabulated quadrupole moment Q (Stone, IAEA, INDC(NDS)-0833, 2021). A site's number counts its element's sites in the structure's order."], "caution": "Some of these results are doubtful; see the notes after them.", "values": {"sites": {"Mg": {"Vzz_1e21_V_per_m2": -0.55, "asymmetry": 0.07, "isotope": "25Mg", "quadrupole_coupling_size_MHz": 2.64, "highest_NQR_line_MHz": 0.792}, "Pd1": {"Vzz_1e21_V_per_m2": 4.5, "asymmetry": 0.35, "isotope": "105Pd", "quadrupole_coupling_size_MHz": 71.8, "highest_NQR_line_MHz": 21.0}, "Pd2": {"Vzz_1e21_V_per_m2": 4.56, "asymmetry": 0.16, "isotope": "105Pd", "quadrupole_coupling_size_MHz": 72.8, "highest_NQR_line_MHz": 21.7}, "Zn1": {"Vzz_1e21_V_per_m2": -2.32, "asymmetry": 0.07, "Vzz_axis": "along c", "isotope": "67Zn", "quadrupole_coupling_size_MHz": 6.83, "highest_NQR_line_MHz": 2.05}, "Zn2": {"Vzz_1e21_V_per_m2": -1.68, "asymmetry": 0.04, "Vzz_axis": "along c", "isotope": "67Zn", "quadrupole_coupling_size_MHz": 4.97, "highest_NQR_line_MHz": 1.49}, "Zn3": {"Vzz_1e21_V_per_m2": -1.72, "asymmetry": 0.05, "Vzz_axis": "along c", "isotope": "67Zn", "quadrupole_coupling_size_MHz": 5.08, "highest_NQR_line_MHz": 1.52}}}, "structure": {"cell": {"a": 4.107, "b": 12.331, "c": 6.708}, "sites": [["Mg", "2a", 0, 0, 0], ["Pd", "4l", 0, 0.5, 0.256], ["Pd", "8n", 0, 0.1683, 0.2539], ["Zn", "2d", 0, 0, 0.5], ["Zn", "4i", 0, 0.3327, 0], ["Zn", "4j", 0, 0.3341, 0.5]], "relaxed_in": "r²SCAN", "starting_structure": "a calculated one from the Alexandria database"}, "ground_state": {"method": "r²SCAN", "program": "our DFT code", "energy_above_hull_meV_per_atom": 1, "magnetic_order": "none"}, "notes_on_the_results": {"notes": ["The gradient at Pd1 and Pd2 is what is left of large parts that cancel. In our repeats of gradients over 0.3 × 10²¹ V/m² that passed our other checks, our DFT code's and VASP's sizes differed by over a quarter at 3 of 36 sites of Pd and 12 of 55 of Pt.", "At Mg, Pd1 and Pd2, a coarser mesh of k-points may change the gradient by up to a quarter, or by 0.04 × 10²¹ V/m² where it is small."]}, "run_times": {"this_property": ["Our DFT code, r²SCAN single point with electric field gradients (12 atoms, 1,120 k-points): 18 s on 16 vCPUs (AMD EPYC).", "Our DFT code, r²SCAN single point with electric field gradients (12 atoms, 480 k-points): 39 s on 4 vCPUs (AMD EPYC).", "Together these used 7.4 vCPU-minutes."]}}